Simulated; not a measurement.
{"formula": "MnICl3", "space_group": "P2_1/c", "property": "orbital make-up of the electronic states", "method": {"name": "r²SCAN+U+rVV10 (U = 1.7 eV on Mn), with Löwdin's projections of the states", "program": "our DFT code", "known_error": "In our tests on eleven compounds of Cr to Ni, VASP's U, which acts on other orbitals than our DFT code's, gave the d states 1 to 9 points more of the valence edge, in one made the lowest empty state another band's, and moved the d states' centre up by up to 0.4 eV and the anion's p down by up to 0.6 in the five where those were compared, while another choice of orbitals often changes a share by 10 to 60% of itself."}, "notes": ["Our DFT code projects the states on free atoms' orbitals, made orthogonal by Löwdin's method, and our own script averages over energy, so counts and shares are approximate.", "A shell's centre is the mean energy of the middle 80% of its filled states, over all its element's atoms, and its marks are the means around their 10% and 90% points. Its count includes its share of the bonds, so a formally empty shell has one too.", "Energies are from the Fermi level, and states are counted down to −12 eV, or −17 for I 5p and Cl 3p. A shell may have gaps between its marks, so its centre is a mean and needn't be a level. Weight in a distant band can pull a mark far out, and the centre too.", "The U lowers the filled states of the shell that it acts on and raises the empty ones, so these figures depend on its size.", "Densities of states are of both spins, and are converged to about 5%, except beside narrow peaks and in dips. Those at the Fermi level are averaged over about 0.1 eV, so beside a steep edge they take in its tail.", "The rest of the states lies in shells that aren't named, such as most elements' outer s, or in no orbital, as between the atoms. Most metals' empty p shells aren't projected on, so their neighbours' counts and shares take in part of that weight.", "These states are calculated without spin–orbit coupling, which would split I 5p.", "The remaining notes are on the crystal's structure and ground state.", "r²SCAN+U+rVV10 can choose the wrong magnetic order, or give one to a crystal that really has none."], "caution": "The crystal's structure or ground state is in some doubt; see the notes after the results.", "values": {"filled_shells": {"Mn 3d": {"electrons_per_atom": 5.1, "centre_eV": -4.13, "lower_mark_eV": -5.3, "upper_mark_eV": -1.8}, "I 5p": {"electrons_per_atom": 4.8, "centre_eV": -1.78, "lower_mark_eV": -4.3, "upper_mark_eV": -0.2}, "Cl 3p": {"electrons_per_atom": 5.5, "centre_eV": -2.87, "lower_mark_eV": -5.0, "upper_mark_eV": -1.3}}, "states_at_the_fermi_level_per_eV_per_atom": 0.28, "mean_states_per_eV_per_atom_in_ranges_from_the_fermi_level": {"−1.5 to 0 eV": 0.76, "−0.3 to 0 eV": 0.7, "0 to 0.3 eV": 0.55, "0 to 1.5 eV": 0.13}, "shares_at_the_fermi_level_percent": {"I 5p": 44, "Cl 3p": 35, "Mn 3d": 20, "the rest": 2}, "states_at_the_fermi_level_per_eV_per_atom_of_its_element": {"Mn 3d": 0.27, "I 5p": 0.61, "Cl 3p": 0.16}}, "structure": {"cell": {"a": 10.352, "b": 6.024, "c": 9.507, "beta": 112.55}, "sites": [["Mn", "4e", 0.0626, 0.2445, 0.1084], ["I", "4e", 0.4332, 0.6826, 0.9292], ["Cl", "4e", 0.0602, 0.4438, 0.859], ["Cl", "4e", 0.1562, 0.5773, 0.542], ["Cl", "4e", 0.278, 0.1192, 0.7425]], "relaxed_in": "r²SCAN+U+rVV10 (U = 1.7 eV on Mn)", "starting_structure": "a calculated one from the Alexandria database"}, "ground_state": {"method": "r²SCAN+U+rVV10", "program": "our DFT code", "energy_above_hull_meV_per_atom": 94, "magnetic_order": "antiferromagnetic", "kind_of_order_is_decided_in_this_method": false}, "notes_on_the_results": {"notes": ["Within 1.5 eV of the Fermi level the density of states, per eV and atom and averaged over about 0.1 eV, is highest (1.58) at −1.40 eV. Within 1.5 eV of the Fermi level it is lowest (0.000) at +1.20 eV.", "The remaining notes are on the crystal's structure and ground state.", "The crystal's relaxation moved far from the starting structure.", "The magnetic order is undecided, since the lowest states are too close to rank with confidence.", "The electrons with a U may settle in several states, and this is the lowest that a search found in this cell.", "The crystal comes out as a metal with its U, which suits insulators: a U favours moments, and an order of charges or orbitals that would open a gap can be missed.", "Spin–orbit coupling takes the ground state's density of states at the Fermi level from 0.28 to 0.37 per eV per atom."]}, "run_times": {"this_property": ["Our DFT code, r²SCAN+U+rVV10 single point with density of states (20 atoms, 96 k-points, 616-point k-mesh for the density of states, spin-polarised): 7.5 min on 16 vCPUs (Intel Xeon)."]}}